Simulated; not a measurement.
{"formula": "Ce2ThS5", "space_group": "Pnma", "property": "Bader charges", "method": {"name": "r²SCAN, with Bader's analysis of the density", "program": "our DFT code", "known_error": "In our tests on over 100 crystals, our DFT code's and VASP's mean charges of an element differed by 0.01 e in the median, and by about 0.3 e at most, in perchlorates, where our DFT code's match a calculation with all the electrons."}, "notes": ["Sites are numbered by element in the order of the structure's list, and are given only where an element's atoms differ by 0.05 e or more.", "A Bader charge is not an oxidation state: in a salt it's usually smaller, and in an alloy it also counts how the atoms share the space.", "Our own script averages the atoms' charges, and gives any maximum of the density on a bond between two like atoms of a non-metal or metalloid to those atoms.", "The values leave out spin–orbit coupling.", "The remaining notes are on the crystal's structure and ground state.", "r²SCAN leaves the 4f electron of trivalent Ce at the Fermi level, which can make an insulator a metal. A partly filled 4f shell has several states in r²SCAN, and a calculation can end in one that is up to 0.1 eV per atom above the lowest.", "Beside the open 4f shell of trivalent Ce, Eu or Yb, the gap in r²SCAN usually opens at the 4f levels, and was 4 to 8 times too narrow in our tests on five oxides.", "r²SCAN can choose the wrong magnetic order, or give one to a crystal that really has none."], "caution": "The crystal's structure or ground state is in some doubt; see the notes after the results.", "values": {"mean_charges_e": {"Ce": 1.91, "Th": 2.37, "S": -1.24}, "charges_of_unlike_sites_e": {"S1": -1.26, "S2": -1.26, "S3": -1.27, "S4": -1.2}, "mean_basin_volumes_Å3": {"Ce": 20.1, "Th": 19.9, "S": 26.3}}, "structure": {"cell": {"a": 12.115, "b": 8.309, "c": 7.613}, "sites": [["Ce", "8d", 0.1776, 0.0008, 0.017], ["Th", "4c", 0.009, 0.25, 0.5749], ["S", "4c", 0.0027, 0.25, 0.9573], ["S", "4c", 0.1873, 0.25, 0.3312], ["S", "4c", 0.284, 0.25, 0.8001], ["S", "8d", 0.0995, 0.542, 0.6614]], "relaxed_in": "r²SCAN", "starting_structure": "a calculated one from the Materials Project"}, "ground_state": {"method": "r²SCAN", "program": "our DFT code", "energy_above_hull_meV_per_atom": 0, "magnetic_order": "ferromagnetic", "kind_of_order_is_decided_in_this_method": false}, "notes_on_the_results": {"notes": ["The remaining notes are on the crystal's structure and ground state.", "The magnetic order is undecided, since the runs disagree on how the lowest states rank."]}, "run_times": {"this_property": ["Our DFT code, r²SCAN single point with Bader charges, stopped by an error (32 atoms, 60 k-points, spin-polarised): 68 min on 16 vCPUs (AMD EPYC).", "Our DFT code, r²SCAN single point with Bader charges (32 atoms, 60 k-points, spin-polarised): 84 min on 16 vCPUs (AMD EPYC).", "Together these used 41 vCPU-hours."]}}